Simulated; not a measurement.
{"formula": "BaS", "space_group": "Fm-3m", "property": "relaxed structure and ground state", "method": {"name": "optB86b-vdW", "program": "VASP 6.6.1", "in_general": "The crystal is relaxed with density functional theory in VASP, a plane-wave PAW code, using optB86b-vdW, a nonlocal van der Waals functional, with spin. DFT starts from a learned potential's guess (PET-MAD or PET-OMat) where that lies near the starting structure, and from the starting structure too where the guess goes far. A few collinear magnetic orders are tried wherever a moment survives, and the relaxation keeps the starting symmetry unless such an order lowers it. All this is at 0 K, for perfectly ordered crystals, without zero-point energy, spin–orbit coupling or a Hubbard U. VASP gives the energies, forces and stresses, and our own optimiser moves the atoms and the cell, with the stress corrected for the finite cutoff."}, "structure": {"cell": {"a": 6.366}, "sites": [["Ba", "4a", 0, 0, 0], ["S", "4b", 0.5, 0.5, 0.5]], "relaxed_in": "optB86b-vdW", "starting_structure": "a measured one from the Crystallography Open Database", "before_relaxation": {"space_group": "Fm-3m", "cell": {"a": 6.388}, "sites": [["Ba", "4a", 0, 0, 0], ["S", "4b", 0.5, 0.5, 0.5]]}}, "values": {"volume_Å3_per_atom": 32.25, "density_g_per_cm3": 4.36, "formation_energy_eV_per_atom": -2.249, "band_gap_eV": 2.15, "least_direct_gap_eV": 2.25, "magnetic_order": "none"}, "measured": ["Measured at an unlisted temperature: a = 6.388 Å (Wyckoff, Crystal Structures, volume 1, 1963; COD 9008600). The relaxed volume is 1.0% smaller."], "notes_on_the_results": {"notes": ["Relaxed BaS: space group Fm-3m, 2 atoms in the primitive cell, 32.25 Å³ per atom, 4.36 g/cm³", "Neighbours: Ba has 6 S at 3.18 Å [BaS₆ octahedron]. S has 6 Ba at 3.18 Å.", "Formation energy: −2.249 eV per atom, from bcc Ba (space group Im-3m) and orthorhombic S₈ (space group Fddd).", "Magnetism: no moments survive from a start with parallel spins.", "Band gap (optB86b-vdW): 2.15 eV, indirect, from Γ to X. The least direct gap is 2.25 eV, at X."]}, "run_times": {"this_calculation": ["VASP, optB86b-vdW single point, 2 runs (2 atoms): 12 s (4×4×4 k-mesh, spin-polarised, light settings) and 13 s (7×7×7 k-mesh) on 16 vCPUs (AMD EPYC).", "The learned potential PET-OMat, finite-difference Hessian to precondition DFT's relaxation (2 atoms): 8 s on 4 vCPUs (AMD EPYC).", "VASP, optB86b-vdW relaxation (2 atoms, 4×4×4 k-mesh, 3 steps): 23 s on 16 vCPUs (AMD EPYC).", "VASP, optB86b-vdW single point with band energies (2 atoms, 5×5×5 k-mesh, bands at 66 k-points): 20 s on 16 vCPUs (AMD EPYC).", "Together these used 19 vCPU-minutes."]}}